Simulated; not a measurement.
{"formula": "La2Pd3", "space_group": "Cmce", "property": "Bader charges", "method": {"name": "r²SCAN, with Bader's analysis of the density", "program": "our DFT code", "known_error": "In our tests on over 100 crystals, our DFT code's and VASP's mean charges of an element differed by 0.01 e in the median, and by about 0.3 e at most, in perchlorates, where our DFT code's match a calculation with all the electrons."}, "notes": ["Sites are numbered by element in the order of the structure's list, and are given only where an element's atoms differ by 0.05 e or more.", "A Bader charge is not an oxidation state: in a salt it's usually smaller, and in an alloy it also counts how the atoms share the space.", "Our own script averages the atoms' charges, and gives any maximum of the density on a bond between two like atoms of a non-metal or metalloid to those atoms.", "Electrons between the atoms, as in an electride, count as an atom's unless the density has a maximum there."], "structure": {"cell": {"a": 5.574, "b": 9.296, "c": 8.754}, "sites": [["La", "8f", 0, 0.1558, 0.4045], ["Pd", "4a", 0, 0, 0], ["Pd", "8e", 0.25, 0.3992, 0.25]], "relaxed_in": "r²SCAN", "starting_structure": "a calculated one from the Alexandria database"}, "values": {"mean_charges_e": {"La": 1.39, "Pd": -0.92}, "charges_of_unlike_sites_e": {"Pd1": -0.88, "Pd2": -0.95}, "mean_basin_volumes_Å3": {"La": 22.5, "Pd": 22.8}}, "ground_state": {"method": "r²SCAN", "program": "our DFT code", "energy_above_hull_meV_per_atom": 72, "magnetic_order": "none"}, "run_times": {"this_property": ["Our DFT code, r²SCAN single point with Bader charges (10 atoms, 384 k-points): 40 s on 4 vCPUs (AMD EPYC)."]}}